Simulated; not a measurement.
{"formula": "ScPdAuIn", "space_group": "F-43m", "property": "Bader charges", "method": {"name": "r²SCAN, with Bader's analysis of the density", "program": "our DFT code", "known_error": "In our tests on over 100 crystals, our DFT code's and VASP's mean charges of an element differed by 0.01 e in the median, and by about 0.3 e at most, in perchlorates, where our DFT code's match a calculation with all the electrons."}, "notes": ["A Bader charge is not an oxidation state: in a salt it's usually smaller, and in an alloy it also counts how the atoms share the space.", "Our own script averages the atoms' charges, and gives any maximum of the density on a bond between two like atoms of a non-metal or metalloid to those atoms.", "Electrons between the atoms, as in an electride, count as an atom's unless the density has a maximum there.", "The values leave out spin–orbit coupling."], "structure": {"cell": {"a": 6.634}, "sites": [["Sc", "4a", 0, 0, 0], ["Pd", "4c", 0.25, 0.25, 0.25], ["Au", "4d", 0.75, 0.75, 0.75], ["In", "4b", 0.5, 0.5, 0.5]], "relaxed_in": "r²SCAN", "starting_structure": "a calculated one from the Open Quantum Materials Database"}, "values": {"mean_charges_e": {"Sc": 1.65, "Pd": -0.9, "Au": -1.2, "In": 0.45}, "mean_basin_volumes_Å3": {"Sc": 10.7, "Pd": 20.9, "Au": 23.8, "In": 17.6}}, "ground_state": {"method": "r²SCAN", "program": "our DFT code", "energy_above_hull_meV_per_atom": 33, "magnetic_order": "none"}, "run_times": {"this_property": ["Our DFT code, r²SCAN single point with Bader charges (4 atoms, 14×14×14 k-mesh): 14 s on 4 vCPUs (AMD EPYC)."]}}